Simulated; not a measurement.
{"formula": "Ca2NiTiO6", "space_group": "R-3", "property": "effective masses", "method": {"name": "r²SCAN+U without spin–orbit coupling or phonons, as the bare bands' conductivity masses, averaged over each edge's carriers at 300 K", "program": "The DFT code and BoltzTraP2 26.3.1", "known_error": "We have no test on the edges of a gap that may lie between d levels, whose masses depend strongly on the functional and the U."}, "notes": ["A carrier's mass is the harmonic mean over directions.", "The distance to the next band is the least at one k-point, among the states within 0.1 eV of the edge.", "Coordinates of k are in the reciprocal axes of the conventional cell.", "The remaining notes are on the crystal's structure and ground state.", "In a compound of low-spin Fe, Co or Ni without moments, the gap in r²SCAN+U can be too wide as well as too narrow."], "caution": "Some of these results are doubtful; see the notes after them.", "structure": {"cell": {"a": 5.331, "c": 12.808}, "sites": [["Ca", "6c", 0, 0, 0.2479], ["Ni", "3a", 0, 0, 0], ["Ti", "3b", 0, 0, 0.5], ["O", "18f", 0.008, 0.442, 0.7489]], "relaxed_in": "r²SCAN+U (U = 2.4 eV on Ni and 1.4 eV on Ti)", "starting_structure": "a calculated one from the Alexandria database"}, "values": {"electron_mass_mₑ": 0.57, "electron_masses_by_direction_mₑ": {"in the ab plane": 0.55, "along c": 0.62}, "electron_density_of_states_mass_mₑ": 3.6, "effective_density_of_conduction_states_at_300_K_per_cm3": 1.7e+20, "conduction_bottom_at": "zone-boundary point k = (0, 0.5, 1)", "distance_to_the_next_conduction_band_eV": 0.0, "hole_mass_mₑ": 2.7, "hole_masses_by_direction_mₑ": {"in the ab plane": 2.4, "along c": 4.0}, "hole_density_of_states_mass_mₑ": 8.6, "effective_density_of_valence_states_at_300_K_per_cm3": 6.3e+20, "valence_top_at": "zone-boundary point k = (0, 0.5, 1)", "distance_to_the_next_valence_band_eV": 0.07}, "ground_state": {"method": "r²SCAN+U", "program": "dft", "energy_above_hull_meV_per_atom": 52, "magnetic_order": "none"}, "notes_on_the_results": {"notes": ["HSE06 puts the valence top at Γ, so the holes' masses may differ from these.", "The gap of these bands, 1.09 eV, is well under HSE06's with spin–orbit coupling, 2.06, but HSE06 can overstate the gaps of such compounds, so either may be the nearer."]}, "run_times": {"this_property": ["r²SCAN+U single point with band energies (10 atoms, 7×7×7 k-mesh, bands at 90 k-points): 19 s on 4 vCPUs (AMD EPYC).", "r²SCAN+U single point with band energies, 4 runs (10 atoms, 7×7×7 k-mesh): from 10 s (bands at 292 k-points) to 10 s (bands at 320 k-points) on 16 vCPUs (AMD EPYC), summing to 40 s.", "BoltzTraP2, band interpolation and Boltzmann transport (10 atoms, 8 bands, 616 irreducible k-points): 16 s on 4 vCPUs (AMD EPYC).", "Together these used 13 vCPU-minutes."]}}